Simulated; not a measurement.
{"formula": "Rb2TlTeSe", "space_group": "P2_1/m", "property": "plasma frequency and Fermi velocity", "method": {"name": "r²SCAN+rVV10", "program": "The DFT code and BoltzTraP2 26.3.1", "known_error": "In our tests on 28 metals, its plasma frequencies missed the measured ones by 13% in the median and were mostly too high, most of all in the magnets Fe and FeSn, at 1.7 and 2.6 times the measured."}, "notes": ["BoltzTraP2 interpolated the bands from 402 irreducible k-points. The sums over the Fermi surface are at 300 K, without spin–orbit coupling. The plasma frequency is Drude's, unscreened. All electrons are taken to have one mean free path λ, which isn't calculated. Correlations that make electrons heavier are left out."], "caution": "Some of these results are doubtful; see the notes after them.", "values": {"plasma_frequency_eV": 2.55, "rms_fermi_velocity_1e5_m_per_s": 8.81, "resistivity_times_mean_free_path_1e-16_ohm_m2": 66.3, "lowest_plasma_frequency_eV": 0.09, "highest_plasma_frequency_eV": 4.42, "resistivity_times_mean_free_path_along_best_axis_1e-16_ohm_m2": 22.2, "resistivity_times_mean_free_path_along_worst_axis_1e-16_ohm_m2": null}, "structure": {"cell": {"a": 8.357, "b": 5.582, "c": 8.218, "beta": 92.24}, "sites": [["Rb", "2e", -0.0058, 0.25, 0.2232], ["Rb", "2e", 0.4699, 0.25, 0.153], ["Tl", "2e", 0.6739, 0.25, 0.5576], ["Te", "2e", 0.2917, 0.25, 0.5844], ["Se", "2e", 0.7685, 0.25, 0.8742]], "relaxed_in": "r²SCAN+rVV10", "starting_structure": "a calculated one from the Alexandria database"}, "ground_state": {"method": "r²SCAN+rVV10", "program": "dft", "energy_above_hull_meV_per_atom": 21, "magnetic_order": "none"}, "notes_on_the_results": {"notes": ["The plasma frequency is 4.42 eV along b, 0.21 at 7° from [101] and 0.09 at 6° from [10−1], with a root mean square of 2.55. On their own k-mesh, these sums have 0.12 states per eV and atom at the Fermi level.", "The resistivity times λ is 22.2 × 10⁻¹⁶ Ω m² along b, 9800 at 7° from [101] and 54000 at 6° from [10−1], with a harmonic mean of 66.3. A product of over 999 isn't given as a value, since it is only rough, and the k-mesh's noise can make it far too low.", "A plasma frequency under 0.2 eV may be mostly the k-mesh's noise.", "Its free electrons move almost only along one direction. Such a metal often opens a gap by a Peierls distortion, which needs a larger cell or less symmetry than the relaxation allows."]}, "run_times": {"this_property": ["r²SCAN+rVV10 single point with band energies, 5 runs (10 atoms, 128 k-points): from 21 s (bands at 64 k-points) to 42 s (bands at 320 k-points) on 16 vCPUs (Intel Xeon), summing to 2.9 min.", "BoltzTraP2, band interpolation and Boltzmann transport, 3 runs (10 atoms, 2 bands): from 3 s (64 irreducible k-points) to 3 s (402 irreducible k-points) on 4 vCPUs (Intel Xeon), summing to 9 s.", "Together these used 46 vCPU-minutes."]}}